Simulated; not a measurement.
{"formula": "Sr2CaMoN4", "space_group": "Pmn2_1", "property": "relaxed structure and formation energy", "method": {"name": "r²SCAN", "program": "dft", "known_error": "On compounds other than oxides and halides in our tests, it missed measured formation enthalpies by 0.06 eV per atom and volumes by 1.6% on average. Its competing phases and elements may have used any of our builds. Put on one zero, their energies agreed within 0.13 meV per atom in nine of ten, but about one magnetic run in fifty ended in another state."}, "notes": ["A learned potential took the relaxation's first steps, and DFT finished it. No distortion of lower symmetry was looked for, except any that an order of spins or orbitals brings, so the crystal may be unstable against one.", "The hull is built from a list of measured and predicted phases of these elements, in the same method. Most of those were relaxed by a learned potential and then loosely by DFT, which in a few left the potential's cell as it was.", "In our tests the cohesive energies of 22 transition metals missed by 0.4 eV per atom on average, and a compound carries its elements' errors in proportion.", "A label such as N1 counts that element's sites, in the structure's order.", "The formation energy is relative to fcc Sr (ferromagnetic in r²SCAN, unlike the real metal; the moments lower that metal by about 8 meV per Sr atom), fcc Ca, bcc Mo and N₂ molecules.", "Our list of phases has no other structure of this formula, so none was compared.", "The gap in r²SCAN is typically 20 to 30% too narrow, by our tests."], "caution": "Some of these results are doubtful; see the notes after them.", "values": {"formation_energy_eV_per_atom": -1.094, "energy_above_hull_meV_per_atom": 67, "cohesive_energy_eV_per_atom": 4.9, "band_gap_eV": 2.44, "gap_is_direct": false, "least_direct_gap_eV": 2.46, "density_g_per_cm3": 4.14, "volume_Å3_per_atom": 18.41, "magnetic_order": "none", "dimensions_of_bonding": 3, "is_polar": true, "nearest_neighbours_Å": {"Mo–N": 1.83, "Ca–N": 2.24, "Sr–N": 2.39}, "neighbours": {"Sr": "5 N (4 at 2.39 to 2.60 and 1 at 3.02 Å) [distorted SrN₅ trigonal bipyramid]", "Ca": "5 N (4 at 2.24 to 2.50 and 1 at 3.22 Å) [distorted CaN₅ trigonal bipyramid]", "Mo": "4 N (1 at 1.83, 1 at 1.88 and 2 at 1.90 Å) [MoN₄ tetrahedron, angles 103 to 116°]", "N1": "1 Mo at 1.88 Å, 2 Ca at 2.40 and 3.22 Å and 2 Sr at 2.51 Å", "N2": "1 Mo at 1.83 Å, 1 Ca at 2.24 Å and 2 Sr at 2.39 Å", "N3": "1 Mo at 1.90 Å, 1 Ca at 2.50 Å and 3 Sr (1 at 2.58, 1 at 2.60 and 1 at 3.02 Å)"}, "shortest_distances_of_other_pairs_Å": {"Ca–Mo": 3.4, "Sr–Mo": 3.42, "Sr–Ca": 3.55, "Sr–Sr": 3.69}, "lowest_mixture_of_other_formulas": [{"formula": "Sr3MoN4", "space_group": "C2/c", "share_of_atoms": 0.5, "formation_energy_eV_per_atom": -1.124, "structure_is_from": "the Materials Project"}, {"formula": "SrCa2MoN4", "space_group": "Pbca", "share_of_atoms": 0.5, "formation_energy_eV_per_atom": -1.196, "structure_is_by_analogy": true}], "energy_above_that_mixture_meV_per_atom": 67}, "structure": {"cell": {"a": 7.679, "b": 6.891, "c": 5.567}, "sites": [["Sr", "4b", 0.2437, 0.1753, 0], ["Ca", "2a", 0, 0.3581, 0.4923], ["Mo", "2a", 0, 0.6703, 0.9641], ["N", "2a", 0, 0.411, 0.0662], ["N", "2a", 0, 0.6623, 0.6357], ["N", "4b", 0.2098, 0.8035, 0.0379]], "relaxed_in": "r²SCAN", "before_relaxation": {"source": "a calculated one from the Alexandria database", "space_group": "Pmn2_1", "cell": {"a": 7.72, "b": 6.872, "c": 5.676}, "sites": [["Sr", "4b", 0.2451, 0.1769, 0], ["Ca", "2a", 0, 0.3561, 0.4921], ["Mo", "2a", 0, 0.6706, 0.9692], ["N", "2a", 0, 0.4095, 0.0755], ["N", "2a", 0, 0.6606, 0.6427], ["N", "4b", 0.2104, 0.8047, 0.045]]}}, "notes_on_the_results": {"notes": ["In a separate calculation of its elastic constants at 0 K, a strain lowered the structure's energy, so it came out mechanically unstable. These values are for it undistorted.", "Through its 5 N, Sr shares edges with 2 Sr, 2 Ca and 1 Mo, and corners with 4 Sr (Sr–N–Sr 97 to 164°), 2 Ca and 3 Mo. Through its 5 N, Ca shares edges with 4 Sr and 1 Mo, and corners with 4 Sr, 2 Ca (Ca–N–Ca 165°) and 3 Mo. Through its 4 N, Mo shares edges with 2 Sr and 1 Ca, and corners with 6 Sr and 3 Ca.", "No moments survive from a start with parallel spins.", "The band gap is indirect, from the zone-boundary point k = (0, 0.5, 0) to a point near k = (0, 0.3, 0). At their nearest, the two edges' k-points lie 0.18 Å⁻¹ apart. The least direct gap lies at the zone-boundary point k = (0, 0.5, 0). Here k is in the reciprocal axes of the conventional cell."]}, "run_times": {"relaxation_and_ground_state": ["The learned potential PET-MAD, first guess at the structure, which DFT may not use (16 atoms): 12 s on 4 vCPUs (AMD EPYC).", "r²SCAN single point, 2 runs (16 atoms): 28 s (36 k-points, spin-polarised) and 28 s (144 k-points) on 4 vCPUs (AMD EPYC).", "r²SCAN relaxation (16 atoms, 36 k-points, 5 steps): 24 s on 4 vCPUs (AMD EPYC).", "r²SCAN single point with band energies (16 atoms, 36 k-points, bands at 74 k-points): 13 s on 16 vCPUs (AMD EPYC).", "r²SCAN single point with band energies, 2 runs (16 atoms, 36 k-points): 20 s (bands at 21 k-points) and 22 s (bands at 15 k-points) on 4 vCPUs (AMD EPYC).", "Together these used 12 vCPU-minutes."]}}